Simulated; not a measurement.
{"formula": "LiMnP2O7", "space_group": "C2", "property": "altermagnetism and spin splitting", "method": {"name": "r²SCAN+U (U = 1.7 eV on Mn)", "program": "dft", "known_error": "Its classing of a given order agreed with a second analysis for all 137 antiferromagnets in our tests, so it is as sure as the calculated order and structure."}, "notes": ["The remaining notes are on the crystal's structure and ground state.", "In our tests on oxides, the gap in r²SCAN with a U missed measured ones by 0.5 eV on average, and was about as often too wide as too narrow.", "r²SCAN+U can choose the wrong magnetic order, or give one to a crystal that really has none."], "values": {"is_altermagnet": false, "largest_spin_moment_within_a_sphere_μB": 3.33}, "structure": {"cell": {"a": 6.713, "b": 8.026, "c": 4.542, "beta": 107.37}, "sites": [["Li", "2a", 0, 0, 0], ["Mn", "2a", 0, 0.3771, 0], ["P", "4c", 0.1994, 0.7128, 0.4083], ["O", "2b", 0, 0.7751, 0.5], ["O", "4c", 0.1251, 0.1981, 0.284], ["O", "4c", 0.1623, 0.5395, 0.2693], ["O", "4c", 0.2315, 0.8438, 0.1901]], "relaxed_in": "r²SCAN+U (U = 1.7 eV on Mn)", "starting_structure": "a calculated one from the Materials Project"}, "ground_state": {"method": "r²SCAN+U", "program": "dft", "energy_above_hull_meV_per_atom": 0, "magnetic_order": "antiferromagnetic"}, "notes_on_the_results": {"notes": ["In the calculated order, spins are opposed in all of the Mn–Mn pairs at 4.54 Å and in all at 5.23 Å. The real crystal's pattern can be another.", "It isn't an altermagnet, since a translation takes one spin's atoms to the other's, which makes the two spins' bands the same at every k-point. None of the orders that were searched is one."]}}